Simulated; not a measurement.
{"formula": "Na2CeAu2Se4", "space_group": "C2/m", "property": "band gap", "method": {"name": "HSE06, without phonons or spin–orbit coupling", "program": "dft", "known_error": "In our tests HSE06 left no gap in two magnets that are measured to have one of about 1 eV or more."}, "notes": ["The calculation keeps the crystal's symmetry, so it could miss a gap that needs orbitals or charges to order, or atoms to pair.", "The remaining notes are on the crystal's structure and ground state.", "r²SCAN leaves the 4f electron of trivalent Ce at the Fermi level, which can make an insulator a metal. A partly filled 4f shell has several states in r²SCAN, and a calculation can end in one that is up to 0.1 eV per atom above the lowest.", "r²SCAN can give a metal moments that are too large, or that the real one lacks, and can choose the wrong order."], "caution": "Some of these results are doubtful; see the notes after them.", "structure": {"cell": {"a": 15.083, "b": 4.086, "c": 7.707, "beta": 112.88}, "sites": [["Na", "4i", 0.1181, 0, 0.5611], ["Ce", "2a", 0, 0, 0], ["Au", "4i", 0.2918, 0, 0.9354], ["Se", "4i", 0.2079, 0, 0.2579], ["Se", "4i", 0.4767, 0, 0.2458]], "relaxed_in": "r²SCAN", "starting_structure": "a calculated one from the Alexandria database"}, "values": {"band_gap_eV": 0.0, "sizes_of_the_largest_moments_within_atomic_spheres_μB": {"Ce": 0.86}}, "ground_state": {"method": "r²SCAN", "program": "dft", "energy_above_hull_meV_per_atom": 81, "band_gap_eV": 0.0, "band_gap_with_spin_orbit_eV": 0.0, "magnetic_order": "antiferromagnetic"}, "notes_on_the_results": {"notes": ["The moments change markedly in HSE06: one on Ce is 0.86 μB and has turned over, against 0.61 μB in r²SCAN.", "HSE06's run for the gap ends with other moments than the ground state's: the net moment per formula unit goes from 0.00 to 0.75 μB."]}, "run_times": {"this_property": ["HSE06 single point with band energies (18 atoms, 36 k-points, bands at 11 k-points, spin-polarised): 72 min on 32 vCPUs (Intel Xeon).", "PBEsol+U single point, 2 runs (18 atoms, 8 k-points, spin-polarised): 47 to 88 s each on 4 vCPUs (Intel Xeon).", "PBEsol+U single point (18 atoms, 8 k-points, spin-polarised): 3.2 min on 16 vCPUs (Intel Xeon).", "PBEsol+U search for the lowest filling of the orbitals (18 atoms, 8 k-points, spin-polarised, light settings): 2.6 min on 4 vCPUs (Intel Xeon).", "HSE06 single point with band energies, with its SCF unconverged, 2 runs (18 atoms, 36 k-points, bands at 11 k-points, spin-polarised): 4.5 to 13 min each on 32 vCPUs (Intel Xeon).", "Together these used 49 vCPU-hours."]}}